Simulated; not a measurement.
{"material": "amorphous SiO₂/largely crystalline HfO₂ with an oxide layer of 75% Tb and 25% Mg", "family": "dipole layers between amorphous silica and largely crystalline hafnia", "design": {"dopant": "Tb", "codopant": "Mg", "share": 25}, "added_cations_1e14_per_cm2": {"Mg": 1.81, "Tb": 5.44}, "method": "Learned potentials made this structure. NEP89 quenched the two films, and PET-MAD relaxed them, and then, with every mass set to 25 u, melted the middle of the stack at 5000 K, held it at 3200 K for 4.5 ps, cooled it to 1400 K in 9 ps and then to 100 K, and relaxed it. r²SCAN in our DFT code at 500 eV (PAW, Γ point, dipole correction) then relaxed it for up to 12 steps, towards 0.12 eV/Å. Atoms tagged 0 stayed where the potentials put them, and those tagged 2 moved as one body. The undoped stacks' and crystalline oxides' values were calculated beforehand in our DFT code, with the same PAW files. A threshold shift is the vacuum step of a blank, which is the same stack with a layer of HfO₂, less this stack's. The learned potential is poor for open 4f shells, so it melted Y in place of Tb, and only the DFT relaxation tells the two apart. There Tb is trivalent, with its 4f electrons held in the core, so their levels are left out of the gap.", "check_against_measurements": "This method missed its check: for six elements, differences between mean shifts were 0.32 V off, where 0.25 was allowed and predicting no change gives 0.44. That supports a large change's direction, and not its size. The other quantities are unchecked. No measured shift was compared for Tb.", "limits": "There is no silicon channel, gate metal or fixed charge, and the layer was put at the interface by hand. The potentials have no explicit long-range electrostatics. PET-MAD's energies favour large dipoles more than r²SCAN's do, so it probably exaggerates differences between layers. The slab's free faces can set its gap. The melt's height is fixed by an assumed volume for each oxide, which the added thickness mostly repeats.", "note": "This is one small glass. Its step scatters from glass to glass by 0.6 to 1.2 V, depending on the layer, so only the mean of many is a prediction. A state's shares are as our DFT code divides it among the atoms, and another division would give other shares.", "caution": "Some of these results are doubtful; see the notes after them.", "zero_of_the_shifts": "The blank only adds HfO₂ to HfO₂, which should shift nothing, yet its vacuum step lies 0.26 ± 0.05 V from that of the stack with no layer, for an unknown cause. So the zero of these shifts is unsure by about that much, and those from the blank were mostly more negative than the measured ones.", "threshold_shift_of_all_cells_V": {"mean": -0.389, "standard_error": 0.071, "cells": 128, "mean_from_the_stack_with_no_layer": -0.124}, "r2SCAN": {"vacuum_step_hafnia_less_silica_eV": -0.111, "slab_gap_eV": 4.008, "highest_filled_state_shares": {"O": 0.94, "Si": 0.0, "Hf": 0.06, "Tb": 0.0, "Mg": 0.0}, "lowest_empty_state_shares": {"O": 0.65, "Si": 0.15, "Hf": 0.09, "Tb": 0.08, "Mg": 0.03}, "threshold_shift_V": -1.744, "largest_force_left_eV_per_angstrom": 0.508, "dopants": {"Mg": {"effective_coordination_number": 4.55, "oxygen_bond_angstrom": 2.06, "share_of_its_oxygens_on_Si": 0.44, "share_of_its_oxygens_on_Hf": 0.67}, "Tb": {"effective_coordination_number": 5.72, "oxygen_bond_angstrom": 2.334, "share_of_its_oxygens_on_Si": 0.19, "share_of_its_oxygens_on_Hf": 0.78}}, "Si_O_Si_bridges": 45, "oxygens_on_one_Si": 6, "O_O_bonds": 0}, "structure_from_the_learned_potentials": {"cell_angstrom": [10.5, 10.5, 29.0], "elements": "O O O O O O O O O O Si O O Si O Si O Si Si Si O O Si O Si Si O O O O O O O O O Si Si Si Si O O O O Si Si Si Si O O O O O O Si O Si Si Si O Si Si O O O Si O O O O O O O Hf O O Hf O O O Hf Hf O Hf O Hf Hf Hf Hf O Hf O O Hf O O O Hf Hf Hf O O O O O O O O O O O O Hf Hf O Hf Hf O O O Hf O O Hf O O O O O Hf O O O O O O Hf O O Hf O O O O Hf Tb O Tb O O O Mg O Mg O O Tb O O Tb Tb O O Tb", "tags": "0000001010011001100101110011100000010111111100110101001010111010101111111112112222111122112121221122222111122212112212111111212121221221221122221111111111111111111", "positions_angstrom": [[5.554, 1.892, 6.245], [6.562, 4.452, 5.737], [10.26, 9.547, 7.682], [0.335, 1.472, 8.801], [4.855, 10.169, 7.61], [3.696, 0.195, 5.269], [8.355, 7.853, 11.788], [0.95, 10.071, 5.356], [0.923, 8.911, 12.69], [6.982, 8.707, 7.71], [5.445, 3.518, 6.539], [1.592, 4.81, 9.827], [4.758, 1.542, 11.596], [2.313, 3.588, 6.173], [0.058, 5.784, 7.948], [3.457, 7.32, 9.611], [2.666, 3.136, 11.663], [0.138, 5.9, 6.334], [1.889, 1.726, 8.405], [5.022, 8.78, 11.31], [4.656, 7.613, 8.515], [1.988, 7.222, 8.984], [0.188, 8.179, 13.929], [7.31, 0.209, 12.106], [2.177, 0.62, 5.729], [10.296, 10.442, 9.011], [6.277, 5.329, 10.291], [2.207, 0.55, 11.921], [8.209, 2.405, 11.518], [8.821, 9.131, 5.652], [3.919, 3.954, 6.081], [5.776, 3.847, 8.129], [0.394, 7.495, 5.984], [2.238, 0.575, 7.337], [6.264, 9.827, 5.469], [5.752, 0.737, 12.615], [7.304, 8.705, 6.097], [3.166, 1.655, 11.221], [0.822, 6.125, 9.316], [8.688, 5.103, 11.906], [8.84, 0.264, 9.782], [8.259, 3.965, 9.522], [3.525, 8.535, 10.718], [1.432, 4.187, 11.305], [7.601, 5.665, 6.179], [6.919, 4.729, 8.933], [8.61, 0.851, 11.294], [5.109, 9.725, 12.604], [7.612, 5.646, 7.802], [3.846, 5.994, 10.464], [9.173, 5.46, 5.733], [9.976, 0.478, 12.105], [2.057, 3.175, 7.72], [10.387, 9.056, 6.14], [0.727, 9.738, 10.146], [5.102, 0.3, 6.125], [5.184, 5.842, 11.372], [5.566, 8.991, 8.475], [10.498, 3.405, 11.151], [0.86, 10.179, 11.708], [8.922, 3.763, 10.988], [7.103, 7.134, 5.642], [5.613, 7.364, 11.864], [1.957, 2.213, 5.306], [9.334, 6.624, 11.802], [1.336, 4.87, 5.823], [5.839, 9.388, 10.031], [10.041, 6.754, 13.342], [1.586, 5.176, 12.519], [10.318, 6.62, 10.496], [2.932, 1.567, 9.627], [5.901, 1.324, 14.076], [3.151, 1.121, 15.918], [1.092, 9.571, 19.628], [8.166, 4.684, 19.184], [1.292, 7.204, 22.199], [4.991, 1.304, 16.745], [8.102, 2.218, 20.19], [8.292, 5.838, 23.675], [10.042, 4.539, 23.304], [4.794, 1.954, 22.202], [4.794, 5.835, 23.671], [1.052, 4.082, 17.045], [9.535, 3.284, 16.671], [8.21, 9.324, 16.251], [6.571, 8.108, 19.06], [6.54, 9.787, 23.301], [6.545, 4.542, 23.302], [6.875, 2.585, 18.054], [5.717, 0.768, 18.633], [6.541, 8.315, 21.909], [2.047, 2.253, 17.272], [1.291, 1.953, 22.203], [4.066, 6.834, 15.53], [1.291, 8.644, 23.724], [8.29, 0.586, 23.678], [4.478, 5.773, 17.4], [9.164, 2.928, 18.635], [10.04, 9.789, 23.302], [3.043, 3.064, 21.917], [10.042, 3.065, 21.916], [8.289, 8.644, 23.721], [4.796, 3.395, 23.728], [1.213, 4.418, 15.125], [1.478, 6.98, 20.052], [5.09, 2.109, 20.015], [4.831, 4.74, 19.24], [4.789, 0.585, 23.674], [10.042, 8.314, 21.912], [3.042, 8.316, 21.912], [1.715, 2.199, 20.09], [8.292, 7.203, 22.196], [1.754, 0.781, 18.741], [9.434, 9.03, 14.526], [4.791, 7.203, 22.197], [3.043, 4.539, 23.304], [10.078, 0.999, 18.661], [1.293, 5.834, 23.672], [7.684, 0.611, 15.943], [6.493, 3.727, 19.81], [9.243, 8.835, 17.894], [3.726, 10.372, 18.974], [2.808, 8.416, 16.041], [2.636, 4.982, 17.839], [8.293, 3.396, 23.728], [8.321, 7.586, 20.021], [10.039, 5.786, 21.716], [7.363, 10.123, 19.454], [8.292, 1.952, 22.203], [4.823, 7.791, 20.05], [1.292, 3.392, 23.731], [3.035, 0.537, 21.717], [0.313, 4.104, 19.041], [3.042, 5.788, 21.717], [10.038, 0.536, 21.718], [2.892, 8.477, 19.62], [4.792, 8.643, 23.725], [6.539, 0.537, 21.717], [9.403, 9.882, 19.606], [3.248, 7.634, 17.857], [1.289, 0.584, 23.676], [6.544, 5.787, 21.714], [6.545, 3.066, 21.914], [3.041, 9.79, 23.302], [2.636, 4.309, 19.92], [6.25, 9.396, 17.414], [6.713, 2.807, 15.816], [6.256, 6.704, 17.685], [10.306, 5.855, 17.013], [4.989, 5.118, 12.8], [7.832, 8.997, 13.195], [1.95, 10.159, 16.843], [5.742, 10.222, 15.514], [5.047, 4.476, 15.943], [7.541, 4.738, 14.908], [9.91, 6.203, 19.149], [6.886, 8.448, 14.862], [2.994, 2.242, 14.391], [3.028, 4.292, 13.907], [9.639, 5.175, 15.09], [3.877, 9.82, 15.163], [1.229, 7.769, 15.054], [5.984, 6.233, 14.612]]}, "structure_after_r2SCAN": {"cell_angstrom": [10.5, 10.5, 29.0], "elements": "O O O O O O O O O O Si O O Si O Si O Si Si Si O O Si O Si Si O O O O O O O O O Si Si Si Si O O O O Si Si Si Si O O O O O O Si O Si Si Si O Si Si O O O Si O O O O O O O Hf O O Hf O O O Hf Hf O Hf O Hf Hf Hf Hf O Hf O O Hf O O O Hf Hf Hf O O O O O O O O O O O O Hf Hf O Hf Hf O O O Hf O O Hf O O O O O Hf O O O O O O Hf O O Hf O O O O Hf Tb O Tb O O O Mg O Mg O O Tb O O Tb Tb O O Tb", "tags": "0000001010011001100101110011100000010111111100110101001010111010101111111112112222111122112121221122222111122212112212111111212121221221221122221111111111111111111", "positions_angstrom": [[5.554, 1.892, 6.245], [6.562, 4.452, 5.737], [10.26, 9.547, 7.682], [0.335, 1.472, 8.801], [4.855, 10.169, 7.61], [3.696, 0.195, 5.269], [8.145, 7.881, 11.403], [0.95, 10.071, 5.356], [0.98, 8.974, 12.738], [6.982, 8.707, 7.71], [5.445, 3.518, 6.539], [1.542, 4.871, 9.924], [4.768, 1.518, 11.552], [2.313, 3.588, 6.173], [0.058, 5.784, 7.948], [3.466, 7.285, 9.597], [2.661, 3.154, 11.639], [0.138, 5.9, 6.334], [1.889, 1.726, 8.405], [4.989, 8.719, 11.295], [4.656, 7.613, 8.515], [2.019, 7.204, 8.916], [0.086, 8.131, 13.782], [7.307, 0.144, 12.005], [2.177, 0.62, 5.729], [10.296, 10.442, 9.011], [6.302, 5.356, 10.261], [2.204, 0.57, 11.874], [8.191, 2.376, 11.477], [8.821, 9.131, 5.652], [3.919, 3.954, 6.081], [5.776, 3.847, 8.129], [0.394, 7.495, 5.984], [2.238, 0.575, 7.337], [6.264, 9.827, 5.469], [5.776, 0.691, 12.545], [7.304, 8.705, 6.097], [3.178, 1.67, 11.204], [0.835, 6.158, 9.287], [8.696, 5.117, 11.719], [8.834, 0.258, 9.738], [8.237, 3.884, 9.444], [3.489, 8.496, 10.706], [1.37, 4.165, 11.366], [7.601, 5.665, 6.179], [6.919, 4.729, 8.933], [8.602, 0.821, 11.254], [5.132, 9.681, 12.569], [7.612, 5.646, 7.802], [3.835, 5.942, 10.426], [9.173, 5.46, 5.733], [9.969, 0.472, 12.07], [2.057, 3.175, 7.72], [10.387, 9.056, 6.14], [0.721, 9.726, 10.142], [5.102, 0.3, 6.125], [5.167, 5.772, 11.353], [5.566, 8.991, 8.475], [10.477, 3.332, 11.099], [0.867, 10.196, 11.696], [8.91, 3.712, 10.903], [7.103, 7.134, 5.642], [5.536, 7.3, 11.845], [1.957, 2.213, 5.306], [9.161, 6.697, 11.497], [1.336, 4.87, 5.823], [5.799, 9.376, 10.031], [9.865, 6.898, 12.973], [1.384, 5.05, 12.68], [10.269, 6.75, 10.326], [2.947, 1.581, 9.608], [6.001, 1.192, 14.014], [3.0, 0.544, 15.6], [0.861, 8.784, 19.304], [8.032, 3.907, 18.962], [0.996, 6.388, 21.811], [4.709, 0.605, 16.581], [7.765, 1.379, 19.812], [7.995, 5.022, 23.287], [9.746, 3.722, 22.916], [4.498, 1.138, 21.814], [4.498, 5.019, 23.283], [0.716, 3.31, 16.652], [9.268, 2.454, 16.666], [8.075, 8.858, 16.124], [6.35, 7.417, 18.724], [6.244, 8.971, 22.913], [6.248, 3.726, 22.914], [6.536, 1.989, 17.79], [5.616, 0.172, 18.342], [6.244, 7.499, 21.521], [1.83, 1.517, 16.98], [0.995, 1.137, 21.815], [3.76, 6.054, 15.148], [0.994, 7.828, 23.336], [7.994, -0.231, 23.29], [4.265, 5.083, 17.116], [9.162, 2.19, 18.618], [9.744, 8.973, 22.914], [2.746, 2.248, 21.529], [9.746, 2.249, 21.528], [7.992, 7.828, 23.333], [4.499, 2.579, 23.34], [1.014, 3.553, 14.737], [1.215, 6.229, 19.664], [4.749, 1.45, 19.662], [4.644, 4.119, 18.903], [4.492, -0.231, 23.286], [9.746, 7.498, 21.524], [2.746, 7.5, 21.524], [1.309, 1.402, 19.717], [7.995, 6.387, 21.808], [1.542, -0.036, 18.359], [9.346, 8.955, 14.397], [4.495, 6.387, 21.809], [2.747, 3.722, 22.916], [9.824, 0.151, 18.33], [0.996, 5.018, 23.284], [7.513, 0.146, 15.896], [6.274, 3.068, 19.5], [9.082, 7.947, 17.625], [3.434, 9.583, 18.677], [2.708, 7.789, 15.716], [2.498, 4.104, 17.301], [7.996, 2.58, 23.34], [8.011, 6.744, 19.669], [9.743, 4.97, 21.328], [7.219, 9.322, 19.16], [7.996, 1.136, 21.816], [4.586, 6.978, 19.66], [0.995, 2.576, 23.343], [2.738, -0.279, 21.329], [0.234, 3.512, 18.749], [2.746, 4.972, 21.329], [9.741, -0.28, 21.33], [2.674, 7.72, 19.288], [4.495, 7.827, 23.337], [6.243, -0.279, 21.329], [9.249, 9.078, 19.352], [3.048, 6.904, 17.494], [0.992, -0.232, 23.288], [6.247, 4.971, 21.326], [6.248, 2.25, 21.526], [2.744, 8.974, 22.914], [2.424, 3.444, 19.478], [6.07, 8.793, 17.133], [7.049, 2.446, 15.66], [6.074, 6.135, 17.174], [10.261, 5.147, 16.564], [5.036, 4.916, 12.695], [7.701, 8.794, 13.029], [1.739, 9.482, 16.45], [5.628, 9.789, 15.314], [5.146, 3.94, 15.684], [7.849, 4.468, 14.706], [9.717, 5.565, 18.703], [6.873, 8.038, 14.658], [3.165, 1.836, 14.206], [3.13, 3.98, 13.956], [9.986, 5.064, 14.404], [3.789, 9.211, 14.885], [0.979, 7.306, 14.802], [6.11, 5.792, 14.683]]}, "notes_on_the_results": {"known_limit": "Where our DFT code holds a lanthanide's 4f shell in the core, it uses pslibrary's PAW files with an added f projector. That projector was set by agreement with VASP, so a repeat in VASP isn't wholly independent. "}, "run_times": ["melt and quench of 2 cells with the learned potential PET-MAD, 64 runs (163 atoms): 2,876 to 5,284 s each on 4 vCPUs (AMD EPYC, Intel Xeon).", "r²SCAN relaxation in our DFT code, 128 runs (163 atoms): 132 to 1,214 s each on 16 vCPUs (AMD EPYC, Intel Xeon).", "HSE06 single point in our DFT code, 4 runs (163 atoms): 536 to 1,090 s each on 16 vCPUs (AMD EPYC, Intel Xeon)."]}